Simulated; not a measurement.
{"material": "amorphous SiO₂/largely crystalline HfO₂ with an oxide layer of 50% P and 50% U", "family": "dipole layers between amorphous silica and largely crystalline hafnia", "design": {"dopant": "U", "codopant": "P", "share": 50}, "added_cations_1e14_per_cm2": {"P": 3.63, "U": 3.63}, "method": "Learned potentials made this structure. NEP89 quenched the two films, and PET-MAD relaxed them, and then, with every mass set to 25 u, melted the middle of the stack at 5000 K, held it at 3200 K for 4.5 ps, cooled it to 1400 K in 9 ps and then to 100 K, and relaxed it. r²SCAN at 500 eV (PAW, Γ point, dipole correction) then relaxed it for up to 12 steps, towards 0.12 eV/Å. Atoms tagged 0 stayed where the potentials put them, and those tagged 2 moved as one body. The undoped stacks' and crystalline oxides' values were calculated beforehand in the DFT code, with the same PAW files. A threshold shift is the vacuum step of a blank, which is the same stack with a layer of HfO₂, less this stack's. In trials with P alone, no chain of bonds joined the silica to the hafnia in 3 of 16 cells. The shift of such a cell is that of two separate faces with the oxide between them, and not of a bonded gate stack.", "check_against_measurements": "This method missed its check: for six elements, differences between mean shifts were 0.32 V off, where 0.25 was allowed and predicting no change gives 0.44. That supports a large change's direction, and not its size. The other quantities are unchecked. No measured shift was compared for P. No measured shift was compared for U.", "limits": "There is no silicon channel, gate metal or fixed charge, and the layer was put at the interface by hand. The potentials have no explicit long-range electrostatics. PET-MAD's energies favour large dipoles more than r²SCAN's do, so it probably exaggerates differences between layers. The slab's free faces can set its gap. The melt's height is fixed by an assumed volume for each oxide, which the added thickness mostly repeats.", "note": "This is one small glass. Its step scatters from glass to glass by 0.6 to 1.2 V, depending on the layer, so only the mean of many is a prediction. A state's shares are as the DFT code divides it among the atoms, and another division would give other shares.", "zero_of_the_shifts": "The blank only adds HfO₂ to HfO₂, which should shift nothing, yet its vacuum step lies 0.26 ± 0.05 V from that of the stack with no layer, for an unknown cause. So the zero of these shifts is unsure by about that much, and those from the blank were mostly more negative than the measured ones.", "threshold_shift_of_all_cells_V": {"mean": -0.467, "standard_error": 0.073, "cells": 119, "mean_from_the_stack_with_no_layer": -0.19}, "r2SCAN": {"vacuum_step_hafnia_less_silica_eV": -0.52, "slab_gap_eV": 1.42, "highest_filled_state_shares": {"Si": 0.0, "O": 0.95, "Hf": 0.05, "P": 0.0, "U": 0.0}, "lowest_empty_state_shares": {"Si": 0.0, "O": 0.1, "Hf": 0.0, "P": 0.0, "U": 0.89}, "threshold_shift_V": -1.006, "largest_force_left_eV_per_angstrom": 0.093, "dopants": {"P": {"effective_coordination_number": 3.97, "oxygen_bond_angstrom": 1.535, "share_of_its_oxygens_on_Si": 0.19, "share_of_its_oxygens_on_Hf": 0.75}, "U": {"effective_coordination_number": 3.86, "oxygen_bond_angstrom": 1.958, "share_of_its_oxygens_on_Si": 0.25, "share_of_its_oxygens_on_Hf": 0.56}}, "Si_O_Si_bridges": 44, "oxygens_on_one_Si": 8, "O_O_bonds": 0}, "structure_from_the_learned_potentials": {"cell_angstrom": [10.5, 10.5, 31.0], "elements": "Si Si O O Si O Si O Si Si O O O O O O Si O O Si O O Si O O O O O Si O O O O Si O O Si Si O O Si O Si Si O O Si Si O O O O O O Si O O O O O O O Si O O Si O Si Si O O Si O O O Hf Hf O Hf Hf O Hf Hf O O O O O O Hf O O O O O O O O O Hf Hf O O O Hf Hf O O O Hf O O O O Hf O Hf O O Hf Hf O Hf Hf Hf Hf O O O O O Hf O Hf O O O O O Hf O O O Hf O P O P O O U P O O O O U O O O O O O O P U U O O O O O O O", "tags": "101011110001111000100001101100000001100111100011101010011100011000010001112212221112122122111221222121121112122221211122121121211122221121211122111111111111111111111111111111", "positions_angstrom": [[0.615, 8.365, 14.766], [3.743, 7.962, 6.407], [9.32, 8.106, 10.986], [6.683, 7.696, 8.302], [3.52, 8.975, 13.661], [0.218, 10.016, 9.741], [7.493, 0.497, 11.544], [2.717, 5.603, 9.459], [7.82, 4.75, 7.46], [2.595, 2.684, 7.737], [5.491, 1.182, 6.574], [2.833, 2.385, 14.524], [3.962, 8.299, 12.228], [6.954, 1.835, 12.286], [6.164, 10.336, 10.817], [7.615, 5.301, 8.979], [2.109, 6.927, 8.717], [10.08, 1.79, 8.573], [5.842, 6.811, 10.713], [6.416, 6.373, 9.187], [4.412, 10.348, 8.536], [3.906, 3.559, 8.056], [4.159, 0.345, 6.999], [8.104, 9.88, 12.544], [8.031, 7.434, 13.33], [9.396, 4.462, 7.297], [2.656, 3.196, 11.767], [3.854, 1.152, 10.701], [6.806, 7.455, 6.691], [1.114, 6.364, 7.585], [6.284, 1.548, 9.07], [2.072, 2.208, 9.173], [2.573, 7.153, 5.555], [4.028, 4.717, 9.177], [5.128, 5.672, 8.524], [3.758, 0.597, 15.954], [10.291, 8.478, 9.74], [6.64, 1.864, 7.505], [7.368, 5.939, 6.435], [0.949, 0.817, 19.631], [2.395, 1.957, 10.732], [2.214, 8.35, 14.368], [8.964, 8.483, 12.549], [9.496, 8.738, 6.762], [3.752, 9.564, 6.107], [1.523, 3.654, 7.063], [6.143, 2.568, 13.454], [10.226, 1.014, 10.021], [4.688, 3.989, 10.442], [0.493, 5.216, 5.367], [4.766, 8.962, 14.686], [6.892, 3.44, 7.228], [6.46, 0.433, 19.955], [9.544, 8.254, 8.324], [1.056, 6.641, 5.993], [1.212, 7.686, 9.81], [10.375, 8.569, 13.334], [0.866, 1.49, 11.118], [3.296, 7.754, 7.972], [2.926, 1.389, 6.846], [8.011, 1.134, 7.107], [8.728, 1.002, 10.627], [3.982, 4.113, 11.891], [10.473, 7.84, 5.81], [5.292, 7.533, 6.075], [9.605, 1.288, 7.079], [10.063, 10.273, 6.697], [5.135, 0.607, 9.798], [0.107, 3.94, 6.359], [7.954, 8.522, 6.22], [10.096, 2.412, 5.971], [4.775, 6.896, 11.957], [3.038, 4.425, 20.757], [8.995, 2.057, 21.277], [2.099, 3.973, 23.816], [8.819, 0.472, 25.198], [1.986, 3.214, 16.292], [4.817, 7.477, 23.622], [3.572, 0.474, 25.207], [6.233, 2.223, 24.097], [6.21, 9.277, 22.022], [2.083, 2.51, 19.99], [4.184, 9.307, 17.029], [10.07, 3.976, 23.611], [5.977, 2.251, 22.068], [10.068, 0.475, 23.615], [4.868, 2.227, 25.574], [2.267, 9.515, 17.435], [4.818, 0.478, 23.619], [0.986, 5.724, 24.097], [5.948, 3.674, 19.767], [9.026, 8.488, 18.192], [6.192, 5.4, 15.73], [10.067, 7.475, 23.612], [2.098, 7.476, 23.817], [7.022, 3.029, 14.682], [10.116, 2.226, 25.571], [7.676, 9.225, 25.621], [7.675, 5.72, 25.626], [0.54, 10.466, 17.477], [6.233, 9.224, 24.099], [0.34, 6.846, 15.368], [5.27, 2.879, 16.941], [2.425, 2.224, 25.633], [10.312, 7.588, 21.47], [10.282, 0.511, 21.326], [0.926, 1.593, 16.581], [2.426, 9.224, 25.632], [0.757, 9.283, 22.037], [3.57, 7.474, 25.209], [7.348, 0.474, 23.806], [4.818, 3.981, 23.622], [2.098, 0.474, 23.819], [6.042, 5.505, 21.98], [0.985, 2.224, 24.101], [5.559, 6.644, 13.38], [8.582, 6.667, 18.962], [9.107, 9.526, 20.663], [10.117, 9.22, 25.572], [8.822, 7.47, 25.198], [9.913, 3.765, 21.445], [7.674, 2.221, 25.62], [5.094, 0.503, 21.48], [6.446, 7.406, 21.411], [0.984, 9.223, 24.1], [1.81, 5.698, 19.602], [7.348, 3.974, 23.807], [6.885, 7.909, 19.458], [7.913, 0.722, 15.719], [2.21, 7.698, 20.177], [7.344, 7.472, 23.814], [3.57, 3.974, 25.208], [10.117, 5.721, 25.569], [8.821, 3.971, 25.196], [8.434, 6.91, 21.155], [0.954, 2.337, 21.899], [4.868, 5.725, 25.583], [2.567, 3.17, 18.171], [2.425, 5.724, 25.628], [4.843, 3.867, 21.476], [9.06, 0.558, 18.218], [0.643, 5.758, 21.928], [4.87, 9.226, 25.578], [6.231, 5.722, 24.105], [3.723, 5.742, 18.589], [0.238, 5.818, 16.539], [5.094, 3.67, 12.951], [7.265, 4.024, 19.081], [9.358, 5.907, 17.176], [3.81, 1.946, 20.822], [6.528, 7.458, 14.868], [3.672, 1.139, 14.551], [0.609, 3.997, 19.843], [5.94, 10.376, 17.376], [3.402, 4.739, 15.906], [4.517, 7.287, 20.823], [4.852, 5.312, 17.117], [10.466, 6.713, 19.627], [7.551, 8.281, 16.063], [3.165, 0.107, 13.486], [4.94, 7.429, 16.637], [6.931, 5.4, 18.377], [4.21, 8.874, 18.997], [3.537, 9.614, 21.227], [3.59, 8.388, 20.313], [7.732, 9.823, 18.937], [6.646, 1.752, 16.414], [5.176, 1.392, 14.16], [1.362, 6.0, 17.559], [7.696, 2.975, 18.086], [8.414, 4.486, 20.015], [0.438, 4.435, 15.891], [0.108, 9.439, 15.81], [3.676, 5.698, 12.037]]}, "structure_after_r2SCAN": {"cell_angstrom": [10.5, 10.5, 31.0], "elements": "Si Si O O Si O Si O Si Si O O O O O O Si O O Si O O Si O O O O O Si O O O O Si O O Si Si O O Si O Si Si O O Si Si O O O O O O Si O O O O O O O Si O O Si O Si Si O O Si O O O Hf Hf O Hf Hf O Hf Hf O O O O O O Hf O O O O O O O O O Hf Hf O O O Hf Hf O O O Hf O O O O Hf O Hf O O Hf Hf O Hf Hf Hf Hf O O O O O Hf O Hf O O O O O Hf O O O Hf O P O P O O U P O O O O U O O O O O O O P U U O O O O O O O", "tags": "101011110001111000100001101100000001100111100011101010011100011000010001112212221112122122111221222121121112122221211122121121211122221121211122111111111111111111111111111111", "positions_angstrom": [[0.866, 8.278, 14.767], [3.743, 7.962, 6.407], [9.444, 8.198, 10.991], [6.683, 7.696, 8.302], [3.771, 8.9, 13.678], [0.38, 10.022, 9.603], [7.563, 0.387, 11.508], [2.722, 5.605, 9.465], [7.82, 4.75, 7.46], [2.595, 2.684, 7.737], [5.491, 1.182, 6.574], [3.215, 2.307, 14.544], [4.207, 8.232, 12.251], [7.083, 1.781, 12.167], [6.207, 10.272, 10.784], [7.615, 5.301, 8.979], [2.109, 6.927, 8.717], [10.08, 1.79, 8.573], [5.945, 6.744, 10.738], [6.416, 6.373, 9.187], [4.412, 10.348, 8.536], [3.906, 3.559, 8.056], [4.159, 0.345, 6.999], [8.148, 9.809, 12.581], [8.198, 7.326, 13.243], [9.396, 4.462, 7.297], [2.725, 3.154, 11.776], [3.885, 1.122, 10.695], [6.806, 7.455, 6.691], [1.114, 6.364, 7.585], [6.284, 1.548, 9.07], [2.072, 2.208, 9.173], [2.573, 7.153, 5.555], [4.028, 4.717, 9.177], [5.128, 5.672, 8.524], [4.091, 0.511, 15.992], [10.358, 8.513, 9.701], [6.64, 1.864, 7.505], [7.368, 5.939, 6.435], [1.472, 0.685, 19.589], [2.43, 1.933, 10.729], [2.42, 8.283, 14.255], [9.108, 8.469, 12.566], [9.496, 8.738, 6.762], [3.752, 9.564, 6.107], [1.523, 3.654, 7.063], [6.364, 2.51, 13.396], [10.301, 0.97, 9.982], [4.717, 3.964, 10.415], [0.493, 5.216, 5.367], [4.999, 8.809, 14.732], [6.892, 3.44, 7.228], [6.96, 0.306, 19.84], [9.544, 8.254, 8.324], [1.056, 6.641, 5.993], [1.239, 7.678, 9.819], [10.482, 8.515, 13.413], [0.904, 1.449, 11.114], [3.296, 7.754, 7.972], [2.926, 1.389, 6.846], [8.011, 1.134, 7.107], [8.808, 0.792, 10.566], [4.083, 4.033, 11.899], [10.473, 7.84, 5.81], [5.292, 7.533, 6.075], [9.605, 1.288, 7.079], [10.063, 10.273, 6.697], [5.166, 0.578, 9.797], [0.107, 3.94, 6.359], [7.954, 8.522, 6.22], [10.096, 2.412, 5.971], [4.93, 6.79, 12.016], [3.634, 4.25, 20.731], [9.582, 1.936, 21.292], [2.755, 3.822, 23.779], [9.474, 0.321, 25.161], [2.429, 3.079, 16.342], [5.473, 7.326, 23.586], [4.228, 0.323, 25.171], [6.888, 2.072, 24.06], [6.849, 9.145, 21.983], [2.681, 2.348, 19.986], [4.637, 9.206, 16.991], [10.725, 3.825, 23.575], [6.609, 2.098, 22.024], [10.724, 0.324, 23.579], [5.524, 2.076, 25.537], [2.722, 9.353, 17.42], [5.473, 0.327, 23.583], [1.641, 5.573, 24.061], [6.546, 3.517, 19.72], [9.593, 8.365, 18.132], [6.678, 5.306, 15.728], [10.722, 7.324, 23.576], [2.754, 7.325, 23.781], [7.343, 2.982, 14.538], [10.772, 2.076, 25.535], [8.332, 9.074, 25.585], [8.331, 5.569, 25.59], [1.002, 10.323, 17.524], [6.888, 9.073, 24.063], [0.735, 6.745, 15.389], [5.838, 2.727, 16.924], [3.081, 2.073, 25.596], [10.917, 7.438, 21.446], [10.845, 0.365, 21.317], [1.375, 1.47, 16.64], [3.082, 9.074, 25.595], [1.335, 9.142, 21.985], [4.226, 7.323, 25.173], [8.003, 0.323, 23.769], [5.474, 3.83, 23.585], [2.753, 0.323, 23.783], [6.663, 5.346, 21.938], [1.641, 2.073, 24.064], [5.736, 6.487, 13.409], [9.165, 6.533, 18.948], [9.644, 9.462, 20.561], [10.773, 9.069, 25.535], [9.477, 7.319, 25.162], [10.509, 3.616, 21.428], [8.33, 2.07, 25.584], [5.713, 0.36, 21.45], [7.03, 7.26, 21.414], [1.64, 9.072, 24.064], [2.364, 5.535, 19.621], [8.004, 3.823, 23.77], [7.468, 7.783, 19.432], [8.467, 0.703, 15.51], [2.808, 7.548, 20.17], [8.0, 7.321, 23.777], [4.226, 3.823, 25.172], [10.772, 5.57, 25.532], [9.476, 3.82, 25.16], [9.029, 6.8, 21.128], [1.562, 2.186, 21.859], [5.523, 5.574, 25.547], [3.165, 3.006, 18.159], [3.08, 5.574, 25.592], [5.455, 3.701, 21.453], [9.427, 0.461, 18.085], [1.294, 5.621, 21.853], [5.525, 9.076, 25.541], [6.886, 5.571, 24.068], [4.25, 5.624, 18.595], [0.727, 5.665, 16.518], [5.225, 3.534, 12.908], [7.851, 3.911, 19.035], [9.865, 5.716, 17.194], [4.407, 1.791, 20.829], [6.814, 7.311, 14.843], [4.034, 1.046, 14.594], [1.194, 3.831, 19.814], [6.457, 10.251, 17.177], [3.934, 4.578, 15.961], [5.134, 7.159, 20.754], [5.368, 5.127, 17.157], [11.047, 6.594, 19.589], [7.991, 8.05, 15.965], [3.504, 0.038, 13.521], [5.404, 7.259, 16.632], [7.469, 5.299, 18.375], [4.756, 8.75, 18.939], [4.148, 9.47, 21.193], [4.179, 8.25, 20.273], [8.23, 9.656, 18.856], [7.24, 1.678, 16.322], [5.535, 1.286, 14.197], [1.875, 5.797, 17.519], [8.292, 2.918, 17.992], [9.005, 4.362, 19.966], [0.917, 4.309, 15.815], [0.483, 9.358, 15.848], [3.801, 5.622, 12.091]]}, "run_times": ["melt and quench of 2 cells with the learned potential PET-MAD, 64 runs (174 atoms): 2,369 to 5,615 s each on 4 vCPUs (AMD EPYC, Intel Xeon).", "r²SCAN relaxation, 128 runs (174 atoms): 483 to 8,116 s each on 16 vCPUs (AMD EPYC, Intel Xeon).", "HSE06 single point, 4 runs (174 atoms): 619 to 844 s each on 16 vCPUs (AMD EPYC)."]}